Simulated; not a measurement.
{"formula": "HoZn3", "space_group": "Pnma", "property": "surface energy and work function", "of": {"face": "(1 0 0)", "terminations": ["Zn, with Zn at 0.50 Å beneath it as cut", "Zn, with HoZn at 0.91 Å beneath it as cut"]}, "method": {"name": "r²SCAN on a slab", "program": "our DFT code", "known_error": "In our r²SCAN tests, work functions were 0.2 eV too low on average and up to 0.7 (37 faces of 16 crystals), and five elements' mean surface energies within 21% of measurement; compounds' are untested."}, "notes": ["The surface stress is rough: in our test on one face of a metal, it went from 0.8 to 1.9 N/m with the mesh and the thickness.", "The cut breaks 25.7 Ho–Zn (2.95 to 3.39 Å) and 16.4 Zn–Zn (2.54 to 2.76 Å) bonds per nm², for the two new faces together.", "The slab's two sides differ, so its energy and stress are their means, and any pair of numbers is in the order of the terminations.", "The slab is bare and stoichiometric. A learned potential (PET-OMat) chose its cut and starting positions, from which r²SCAN relaxed it, with its middle held. A reconstruction may have been missed, and no other thickness was tried.", "The remaining notes are on the crystal's structure and ground state.", "Ho is calculated as trivalent, with its 4f electrons held in the core, so their moment and levels are left out. Its PAW file is pslibrary's, regenerated with an added f projector that was set by agreement with VASP."], "caution": "The crystal's structure or ground state is in some doubt; see the notes after the results.", "values": {"mean_surface_energy_J_per_m2": 1.37, "work_function_eV": [4.05, 3.73], "mean_tensile_surface_stress_averaged_over_directions_N_per_m": 0.6, "outer_atoms_move_out_from_slab_middle_A": [{"Zn": -0.16}, {"Zn": -0.21}]}, "structure": {"cell": {"a": 6.62, "b": 4.308, "c": 9.925}, "sites": [["Ho", "4c", 0.2198, 0.25, 0.1615], ["Zn", "4c", 0.0831, 0.25, 0.8534], ["Zn", "4c", 0.2795, 0.25, 0.4563], ["Zn", "4c", 0.4624, 0.25, 0.895]], "relaxed_in": "r²SCAN", "starting_structure": "a measured one from the Crystallography Open Database", "slab": {"atoms": 32, "thickness_A": 13.2, "surface_cell": {"a": 4.31, "b": 9.92, "gamma": 90.0}}}, "ground_state": {"method": "r²SCAN", "program": "our DFT code", "energy_above_hull_meV_per_atom": 0, "magnetic_order_without_4f_moments": "none"}, "notes_on_the_results": {"notes": ["Another cut of this face gives 1.4 J/m², as the mean of its two sides.", "Another cut of this face gives 1.46 J/m².", "The remaining notes are on the crystal's structure and ground state.", "Only estimates put some other structures of this formula higher, so one may still be lower. They rest partly on a stored DFT result in VASP's r²SCAN, shifted by a fit to the scale of our DFT code's r²SCAN, and partly on a structure that a learned potential relaxed, and DFT didn't."]}, "run_times": {"this_property": ["The learned potential PET-OMat, first guess at the structure, which DFT may not use (16 atoms): 10 s on 4 vCPUs (AMD EPYC).", "The learned potential PET-OMat, screening and relaxations of candidate slabs, 3 runs (at most 112 atoms): from 1.7 min (1 face) to 5.9 min (14 faces) on 16 vCPUs (AMD EPYC), summing to 9.3 min.", "Our DFT code, r²SCAN relaxation in a fixed cell, 6 runs (cell with vacuum): from 24 s (32 atoms, 36 k-points, 4 steps) to 2.1 min (64 atoms, 20 k-points, 5 steps) on 16 vCPUs (AMD EPYC), summing to 5.2 min.", "Our DFT code, r²SCAN single point, 10 runs: from 20 s (16 atoms, 819 k-points) to 2.7 min (64 atoms, 42 k-points, cell with vacuum) on 16 vCPUs (AMD EPYC), summing to 8.0 min.", "Together these used 6.0 vCPU-hours.", "These runs were for 6 cuts of its faces together."]}}